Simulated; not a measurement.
{"formula": "Na2Cu(NO3)4", "space_group": "P2_1/c", "property": "electric field gradients and quadrupole couplings", "method": {"name": "r²SCAN+U (U = 3 eV on Cu)", "program": "dft", "known_error": "In our tests on 74 crystals, none a known magnet or with a U, 83 quadrupole couplings lay typically 10% from the measured ones, but small ones can be far off, and in four salts with nearly degenerate d orbitals Fe's Mössbauer splittings were mostly 1.6 to 3 times too large."}, "notes": ["The gradients are for atoms at rest. Vzz is the tensor's principal value of largest size. A coupling is the size of eQVzz/h, for the isotope's tabulated quadrupole moment Q (Stone, IAEA, INDC(NDS)-0833, 2021). A site's number counts its element's sites in the structure's order.", "The gradients are those of the magnetic state, whose order, uneven filling of the orbitals or slight distortion can give a site a gradient or an asymmetry that the structure's symmetry forbids. Where it makes a site's atoms differ, the largest is given. An NQR line leaves out the hyperfine field of that order, which would split it.", "The remaining notes are on the crystal's structure and ground state.", "In our tests on ten oxides and oxychlorides of divalent Cu, the gap in r²SCAN with a U missed measured ones by 0.4 eV on average, and was from 1.0 too narrow to 0.4 too wide.", "r²SCAN+U can choose the wrong magnetic order, or give one to a crystal that really has none."], "caution": "Some of these results are doubtful; see the notes after them.", "values": {"sites": {"Na": {"Vzz_1e21_V_per_m2": 0.57, "asymmetry": 0.4, "isotope": "23Na", "quadrupole_coupling_size_MHz": 1.43, "highest_NQR_line_MHz": 0.734}, "Cu": {"Vzz_1e21_V_per_m2": -10.3, "asymmetry": 0.08, "Vzz_axis": "at 88° to its shortest bond (to O)", "isotope": "63Cu", "quadrupole_coupling_size_MHz": 54.5, "highest_NQR_line_MHz": 27.3}, "N1": {"Vzz_1e21_V_per_m2": 0.95, "asymmetry": 0.27, "isotope": "14N", "quadrupole_coupling_size_MHz": 0.468, "highest_NQR_line_MHz": 0.383}, "N2": {"Vzz_1e21_V_per_m2": 0.7, "asymmetry": 0.78, "isotope": "14N", "quadrupole_coupling_size_MHz": 0.345, "highest_NQR_line_MHz": 0.326}, "O1": {"Vzz_1e21_V_per_m2": 21.1, "asymmetry": 0.92, "isotope": "17O", "quadrupole_coupling_size_MHz": 13.0, "highest_NQR_line_MHz": 3.49}, "O2": {"Vzz_1e21_V_per_m2": 21.8, "asymmetry": 0.22, "isotope": "17O", "quadrupole_coupling_size_MHz": 13.5, "highest_NQR_line_MHz": 4.01}, "O3": {"Vzz_1e21_V_per_m2": 21.7, "asymmetry": 0.26, "isotope": "17O", "quadrupole_coupling_size_MHz": 13.4, "highest_NQR_line_MHz": 3.98}, "O4": {"Vzz_1e21_V_per_m2": 20.6, "asymmetry": 0.97, "isotope": "17O", "quadrupole_coupling_size_MHz": 12.7, "highest_NQR_line_MHz": 3.38}, "O5": {"Vzz_1e21_V_per_m2": 20.9, "asymmetry": 0.94, "isotope": "17O", "quadrupole_coupling_size_MHz": 12.9, "highest_NQR_line_MHz": 3.46}, "O6": {"Vzz_1e21_V_per_m2": 21.3, "asymmetry": 0.84, "isotope": "17O", "quadrupole_coupling_size_MHz": 13.2, "highest_NQR_line_MHz": 3.58}}}, "structure": {"cell": {"a": 6.988, "b": 7.692, "c": 8.954, "beta": 91.09}, "sites": [["Na", "4e", 0.2782, 0.0624, 0.3859], ["Cu", "2a", 0, 0, 0], ["N", "4e", 0.1432, 0.1017, 0.728], ["N", "4e", 0.3035, 0.7117, 0.5605], ["O", "4e", 0.0464, 0.5255, 0.1901], ["O", "4e", 0.1509, 0.1459, 0.8675], ["O", "4e", 0.1676, 0.701, 0.462], ["O", "4e", 0.2347, 0.1908, 0.6406], ["O", "4e", 0.3227, 0.5955, 0.6542], ["O", "4e", 0.4088, 0.6594, 0.0547]], "relaxed_in": "r²SCAN+U (U = 3 eV on Cu)", "starting_structure": "a calculated one from the Materials Project"}, "ground_state": {"method": "r²SCAN+U", "program": "dft", "energy_above_hull_meV_per_atom": 0, "magnetic_order": "ferromagnetic", "kind_of_order_is_decided_in_this_method": false}, "notes_on_the_results": {"notes": ["Among the atoms of Cu, Vzz lies along 2 different directions.", "By Löwdin's projections, Cu's d orbitals hold 9.28 electrons, and dxy + dx²−y² − (dxz + dyz)/2 − dz² is −0.63, with z along the axis of Vzz. These counts move charge from anions to cations, so they compare only between sites with like neighbours, and to about 0.03 electron. A positive imbalance makes Vzz more positive, but uneven p orbitals, which aren't counted, often outweigh it.", "Where the asymmetry is near 1, Vzz's sign and axis say little.", "The remaining notes are on the crystal's structure and ground state.", "The magnetic order is undecided, since the lowest states are too close to rank with confidence.", "The gap depends on the order: in r²SCAN+U and on the same k-points, another state, with opposed spins and no net moment, has a gap that is 0.07 eV wider.", "The electrons with a U may settle in several states, and this is the lowest that a search found in this cell."]}, "run_times": {"this_property": ["r²SCAN+U single point with electric field gradients (38 atoms, 90 k-points, spin-polarised): 61 s on 16 vCPUs (AMD EPYC).", "r²SCAN+U single point (38 atoms, 90 k-points, spin-polarised): 72 s on 16 vCPUs (AMD EPYC).", "Together these used 35 vCPU-minutes."]}}